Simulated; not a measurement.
{"formula": "TiRh3Ga2", "space_group": "Cmmm", "property": "plasma frequency and Fermi velocity", "method": {"name": "r²SCAN", "program": "The DFT code and BoltzTraP2 26.3.1", "known_error": "In our tests on 28 metals, its plasma frequencies missed the measured ones by 13% in the median and were mostly too high, most of all in the magnets Fe and FeSn, at 1.7 and 2.6 times the measured."}, "notes": ["BoltzTraP2 interpolated the bands from 3860 irreducible k-points. The sums over the Fermi surface are at 300 K, without spin–orbit coupling. The plasma frequency is Drude's, unscreened. All electrons are taken to have one mean free path λ, which isn't calculated. Correlations that make electrons heavier are left out."], "structure": {"cell": {"a": 4.161, "b": 12.455, "c": 6.451}, "sites": [["Ti", "4i", 0, 0.1597, 0], ["Rh", "4k", 0, 0, 0.2608], ["Rh", "8n", 0, 0.3331, 0.2485], ["Ga", "2b", 0.5, 0, 0], ["Ga", "2c", 0.5, 0, 0.5], ["Ga", "4j", 0, 0.1708, 0.5]], "relaxed_in": "r²SCAN", "starting_structure": "a calculated one from the Alexandria database"}, "values": {"plasma_frequency_eV": 4.0, "rms_fermi_velocity_1e5_m_per_s": 4.48, "resistivity_times_mean_free_path_1e-16_ohm_m2": 14.5, "lowest_plasma_frequency_eV": 2.43, "highest_plasma_frequency_eV": 5.85, "resistivity_times_mean_free_path_along_best_axis_1e-16_ohm_m2": 6.91, "resistivity_times_mean_free_path_along_worst_axis_1e-16_ohm_m2": 36.9}, "ground_state": {"method": "r²SCAN", "program": "dft", "energy_above_hull_meV_per_atom": 51, "magnetic_order": "none"}, "notes_on_the_results": {"notes": ["The plasma frequency is 5.85 eV along c, 2.81 along a and 2.43 along b, with a root mean square of 4.00. On their own k-mesh, these sums have 0.43 states per eV and atom at the Fermi level.", "The resistivity times λ is 6.91 × 10⁻¹⁶ Ω m² along c, 28.0 along a and 36.9 along b, with a harmonic mean of 14.5."]}, "run_times": {"this_property": ["r²SCAN single point with band energies, 13 runs (12 atoms, 300 k-points): from 10 s (bands at 88 k-points) to 30 s (bands at 965 k-points) on 16 vCPUs, summing to 4.8 min.", "BoltzTraP2, band interpolation and Boltzmann transport, 4 runs (12 atoms, 7 bands): from 6 s (220 irreducible k-points) to 13 s (1,428 irreducible k-points) on 4 vCPUs (AMD EPYC), summing to 33 s.", "BoltzTraP2, band interpolation and Boltzmann transport (12 atoms, 7 bands, 3,860 irreducible k-points): 57 s on 32 vCPUs (AMD EPYC).", "Together these used 1.8 vCPU-hours."]}}